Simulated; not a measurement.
{"formula": "Ag2Co3(P2O7)2", "space_group": "P-1", "property": "refractive index and optical absorption", "method": {"name": "r²SCAN+U by independent particles, moved to HSE06's gap, without excitons, local fields, phonons or spin–orbit coupling", "program": "dft", "known_error": "We have no test on magnets, and in our tests on 54 other crystals with direct gaps over 1.2 eV, it missed the refractive index measured below the gap by 3% on average."}, "notes": ["In a magnet one shift for all transitions is crude, and those within an ion's own shell, which colour many such crystals, are missing.", "The onsets share the error of HSE06's gap. In our tests on 44 magnetic insulators of 3d metals, HSE06 missed the measured gap, mostly an edge of absorption, by 0.7 eV on average, and was usually too wide.", "The remaining notes are on the crystal's structure and ground state.", "In our tests on oxides, the gap in r²SCAN with a U missed measured ones by 0.5 eV on average, and was about as often too wide as too narrow.", "r²SCAN+U can choose the wrong magnetic order, or give one to a crystal that really has none."], "caution": "The crystal's structure or ground state is in some doubt; see the notes after the results.", "values": {"refractive_index_at_long_wavelengths": 1.77, "electronic_permittivity": 3.14, "refractive_index_at_589_nm": 1.79, "refractive_index_at_589_nm_by_polarisation": {"at 24° from c": 1.78, "at 17° from b": 1.79, "at 28° from a": 1.81}, "birefringence_at_long_wavelengths": 0.032, "birefringence_at_589_nm": 0.034, "abbe_number": 50, "onset_of_direct_absorption_at_1_per_μm_eV": 4.62, "onset_above_band_gap_eV": 1.01, "onset_of_direct_absorption_at_10_per_μm_eV": 5.86, "direct_absorption_at_589_nm_per_μm": 0, "efficiency_of_an_ideal_solar_cell_0.5_μm_thick_by_direct_absorption_percent": 0.0}, "structure": {"cell": {"a": 5.326, "b": 6.421, "c": 16.422, "alpha": 81.02, "beta": 81.14, "gamma": 72.78}, "sites": [["Ag", "2i", 0.1067, 0.2689, 0.4767], ["Ag", "2i", 0.4052, 0.7309, 0.6315], ["Co", "2i", 0.0263, 0.6393, 0.3011], ["Co", "2i", 0.2015, 0.2824, 0.0872], ["Co", "2i", 0.2336, 0.9581, 0.841], ["P", "2i", 0.1791, 0.1031, 0.2793], ["P", "2i", 0.2932, 0.7818, 0.0418], ["P", "2i", 0.3622, 0.4261, 0.8248], ["P", "2i", 0.4217, 0.761, 0.4138], ["O", "2i", 0.0175, 0.0239, 0.727], ["O", "2i", 0.0397, 0.3073, 0.3226], ["O", "2i", 0.1192, 0.9855, 0.0809], ["O", "2i", 0.1588, 0.6029, 0.0499], ["O", "2i", 0.1742, 0.6494, 0.8438], ["O", "2i", 0.2134, 0.2849, 0.7959], ["O", "2i", 0.2816, 0.3463, 0.593], ["O", "2i", 0.2605, 0.613, 0.3977], ["O", "2i", 0.3066, 0.8678, 0.4927], ["O", "2i", 0.351, 0.1411, 0.1988], ["O", "2i", 0.3957, 0.5519, 0.2317], ["O", "2i", 0.3957, 0.9577, 0.3383], ["O", "2i", 0.4098, 0.8417, 0.9531], ["O", "2i", 0.4427, 0.3009, 0.9131]], "relaxed_in": "r²SCAN+U (U = 2.3 eV on Co)", "starting_structure": "a measured one from the Crystallography Open Database"}, "ground_state": {"method": "r²SCAN+U", "program": "dft", "energy_above_hull_meV_per_atom": 0, "magnetic_order": "antiferromagnetic", "kind_of_order_is_decided_in_this_method": false}, "notes_on_the_results": {"notes": ["Every transition is moved up by 1.04 eV, which makes the least direct gap 3.78 eV, as in HSE06. The band gap in HSE06 is 3.61 eV, and without phonons nothing is absorbed between the two.", "The transition across r²SCAN+U's least direct gap, at Γ, is forbidden or nearly so: its Kane energy 2|p|²/m is under 0.01 eV. No transition at that point up to 3.0 eV higher has a mean Kane energy of 1 eV.", "Direct absorption that is under 1 per μm, but can still matter in a thick piece, begins at the least direct gap of 3.78 eV.", "Some polarisation reaches 1 per μm at 4.40 eV, and at 4.69 eV all of them do, a spread of 0.29 eV. The first polarisation lies nearly perpendicular to the ac plane and the last at 32° from c, 83° apart.", "The remaining notes are on the crystal's structure and ground state.", "The magnetic order is undecided, since the lowest states are too close to rank with confidence."]}, "run_times": {"this_property": ["HSE06 single point with band energies (46 atoms, 16 k-points, bands at 4 k-points, spin-polarised): 4.2 min on 32 vCPUs (AMD EPYC).", "r²SCAN+U single point with independent-particle optics, 2 runs (46 atoms, 80 k-points, spin-polarised): 22 min (1 k-point for the optics, 98 empty bands) and 78 min (151 empty bands) on 16 vCPUs (AMD EPYC).", "Together these used 29 vCPU-hours."]}}